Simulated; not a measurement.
{"formula": "Fe4Ni5Pt2", "space_group": "C2/m", "property": "relaxed structure and formation energy", "method": {"name": "r²SCAN", "program": "dft", "known_error": "On magnetic metals in our tests, it missed measured formation enthalpies by 0.08 eV per atom and volumes by 2% on average. Its competing phases and elements may have used any of our builds. Put on one zero, their energies agreed within 0.13 meV per atom in nine of ten, but about one magnetic run in fifty ended in another state."}, "notes": ["A learned potential took the relaxation's first steps, and DFT finished it. No distortion of lower symmetry was looked for, except any that an order of spins or orbitals brings, so the crystal may be unstable against one.", "The values with spin–orbit coupling rest on a further run, with no atom moved and the spins started along c. All the others leave it out.", "The hull is built from a list of measured and predicted phases of these elements, in the same method. Most of those were relaxed by a learned potential and then loosely by DFT, which in a few left the potential's cell as it was.", "In our tests the cohesive energies of 22 transition metals missed by 0.4 eV per atom on average, and a compound carries its elements' errors in proportion.", "The states at the Fermi level are averaged over about 0.1 eV.", "A label such as Fe1 counts that element's sites, in the structure's order.", "The formation energy is relative to ferromagnetic bcc Fe, ferromagnetic fcc Ni and fcc Pt.", "Our list of phases has no other structure of this formula, so none was compared.", "r²SCAN puts the magnetic metals Cr, Fe and Co too low in energy beside many of their compounds, so one that has been made can seem unstable, most of all where that element is among its competing phases. In our tests, the formation energies of CoSb, Co₂P, Zr₂Co, HfCo₂, FeGe, FeSi and Cr₃Si lay about 0.1 to 0.2 eV per atom above measured ones, but those of Pt's alloys with Cr or Fe (CrPt₃, FePt, FePt₃ and Fe₃Pt) lay about as far below.", "r²SCAN can give a metal moments that are too large, or that the real one lacks, and can choose the wrong order."], "structure": {"cell": {"a": 13.857, "b": 4.2, "c": 4.592, "beta": 94.99}, "sites": [["Fe", "4i", 0.1909, 0, 0.0805], ["Fe", "4i", 0.4587, 0, 0.7209], ["Ni", "2a", 0, 0, 0], ["Ni", "4i", 0.2877, 0, 0.6068], ["Ni", "4i", 0.3677, 0, 0.1312], ["Pt", "4i", 0.1013, 0, 0.5452]], "relaxed_in": "r²SCAN", "before_relaxation": {"source": "a calculated one from the Alexandria database", "space_group": "C2/m", "cell": {"a": 13.967, "b": 4.236, "c": 4.611, "beta": 95}, "sites": [["Fe", "4i", 0.1913, 0, 0.0786], ["Fe", "4i", 0.4591, 0, 0.7208], ["Ni", "2a", 0, 0, 0], ["Ni", "4i", 0.287, 0, 0.6122], ["Ni", "4i", 0.3677, 0, 0.1328], ["Pt", "4i", 0.1009, 0, 0.5445]]}}, "values": {"formation_energy_eV_per_atom": -0.106, "energy_above_hull_meV_per_atom": 107, "cohesive_energy_eV_per_atom": 4.95, "band_gap_eV": 0.0, "states_at_fermi_level_per_eV_per_atom": 0.72, "unenhanced_sommerfeld_coefficient_mJ_per_K2_per_mol_of_atoms": 1.7, "density_g_per_cm3": 11.31, "volume_Å3_per_atom": 12.1, "magnetic_order": "ferromagnetic", "kind_of_order_is_decided_in_this_method": true, "net_moment_μB_per_formula_unit": 16.2, "formation_energy_with_spin_orbit_eV_per_atom": -0.103, "band_gap_with_spin_orbit_eV": 0.0, "states_at_fermi_level_with_spin_orbit_per_eV_per_atom": 0.73, "dimensions_of_bonding": 3, "is_polar": false, "nearest_neighbours_Å": {"Fe–Ni": 2.36, "Fe–Pt": 2.53}, "neighbours": {"Fe1": "8 Ni at 2.42 to 2.66 Å, 2 Pt at 2.56 and 2.66 Å and 2 Fe at 2.80 Å", "Fe2": "6 Ni (5 at 2.36 to 2.50 and 1 at 2.89 Å), 2 Fe at 2.41 and 2.71 Å and 2 Pt at 2.53 Å", "Ni1": "6 Fe (4 at 2.50 and 2 at 2.64 Å), 4 Pt (2 at 2.62 and 2 at 2.76 Å) and 4 Ni at 2.89 Å", "Ni2": "5 Fe at 2.38 to 2.66 Å, 4 Ni (2 at 2.51, 1 at 2.53 and 1 at 2.56 Å) and 3 Pt (1 at 2.57 and 2 at 2.73 Å) [anticuboctahedron]", "Ni3": "6 Fe (5 at 2.36 to 2.44 and 1 at 2.89 Å), 4 Ni (1 at 2.53, 1 at 2.56 and 2 at 2.89 Å) and 2 Pt at 2.59 Å", "Pt": "4 Fe (2 at 2.53, 1 at 2.56 and 1 at 2.66 Å), 7 Ni at 2.57 to 2.76 Å and 1 Pt at 2.80 Å"}, "lowest_mixture_of_other_formulas": [{"formula": "Fe3Ni3Pt2", "space_group": "Pmmm", "share_of_atoms": 0.545, "formation_energy_eV_per_atom": -0.244, "structure_is_from": "the Materials Project"}, {"formula": "FeNi3", "space_group": "Pm-3m", "share_of_atoms": 0.273, "formation_energy_eV_per_atom": -0.13, "structure_is_from": "the Materials Project"}, {"formula": "Fe2NiPt", "space_group": "P4/mmm", "share_of_atoms": 0.182, "formation_energy_eV_per_atom": -0.246, "structure_is_from": "Alexandria"}], "energy_above_that_mixture_meV_per_atom": 107}, "run_times": {"relaxation_and_ground_state": ["The learned potential PET-OMat, first guess at the structure, which DFT may not use (11 atoms): 10 s on 4 vCPUs (Intel Xeon).", "r²SCAN single point, 2 runs (11 atoms): 30 s (72 k-points, spin-polarised) and 41 s (405 k-points, light settings) on 4 vCPUs (Intel Xeon).", "r²SCAN single point, 33 runs (spin-polarised): from 10 s (11 atoms, 405 k-points, light settings) to 2.8 min (44 atoms, 128 k-points, light settings) on 16 vCPUs, summing to 25 min.", "r²SCAN relaxation, 5 runs (spin-polarised): from 42 s (11 atoms, 288 k-points, 8 steps) to 2.4 min (22 atoms, 140 k-points, 14 steps) on 16 vCPUs (Intel Xeon), summing to 7.4 min.", "r²SCAN single point with band energies, 2 runs (11 atoms, 756 k-points, bands at 209 k-points, spin-polarised): 53 to 59 s each on 16 vCPUs (Intel Xeon).", "r²SCAN single point with density of states (11 atoms, 189 k-points, 1,512-point k-mesh for the density of states, spin-polarised): 40 s on 16 vCPUs (Intel Xeon).", "r²SCAN+SOC single point with density of states (11 atoms, 189 k-points, 1,512-point k-mesh for the density of states): 2.0 min on 16 vCPUs (Intel Xeon).", "Together these used 10 vCPU-hours."]}}